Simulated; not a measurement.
{"formula": "RbLi2IBr2", "space_group": "P2_1/m", "property": "Bader charges", "method": {"name": "r²SCAN+rVV10, with Bader's analysis of the density", "program": "our DFT code", "known_error": "In our tests on over 100 crystals, our DFT code's and VASP's mean charges of an element differed by 0.01 e in the median, and by about 0.3 e at most, in perchlorates, where our DFT code's match a calculation with all the electrons."}, "notes": ["A Bader charge is not an oxidation state: in a salt it's usually smaller, and in an alloy it also counts how the atoms share the space.", "Our own script averages the atoms' charges, and gives any maximum of the density on a bond between two like atoms of a non-metal or metalloid to those atoms.", "The values leave out spin–orbit coupling.", "The remaining notes are on the crystal's structure and ground state.", "The gap of a halide in r²SCAN+rVV10 is typically 25 to 35% too narrow, by our tests.", "With spin–orbit coupling a gap in r²SCAN+rVV10 is usually too narrow, so it needn't be nearer the real one than the gap without."], "structure": {"cell": {"a": 7.686, "b": 6.09, "c": 8.318, "beta": 106.09}, "sites": [["Rb", "2e", 0.1524, 0.25, 0.3229], ["Li", "4f", 0.3645, 0.0019, 0.801], ["I", "2e", 0.6784, 0.25, 0.9304], ["Br", "2e", 0.1061, 0.25, 0.725], ["Br", "2e", 0.6178, 0.25, 0.4179]], "relaxed_in": "r²SCAN+rVV10", "starting_structure": "a calculated one from the Alexandria database"}, "values": {"mean_charges_e": {"Rb": 0.87, "Li": 0.88, "I": -0.88, "Br": -0.88}, "mean_basin_volumes_Å3": {"Rb": 30.9, "Li": 3.8, "I": 57.2, "Br": 44.6}}, "ground_state": {"method": "r²SCAN+rVV10", "program": "our DFT code", "energy_above_hull_meV_per_atom": 58, "magnetic_order": "none"}, "run_times": {"this_property": ["Our DFT code, r²SCAN+rVV10 single point with Bader charges (12 atoms, 100 k-points): 11 s on 16 vCPUs (Intel Xeon)."]}}